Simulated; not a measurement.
{"formula": "SeCl4", "space_group": "C2/c", "property": "relaxed structure and ground state", "method": {"name": "PBE+D3", "program": "dft", "in_general": "The crystal is relaxed with density functional theory in a plane-wave PAW code, using PBE+D3, with spin. That is PBE, a GGA functional, with the D3(BJ) correction for dispersion forces. DFT starts from a learned potential's guess (PET-MAD or PET-OMat) where that lies near the starting structure, and from the starting structure too where the guess goes far. A few collinear magnetic orders are tried wherever a moment survives, and the relaxation keeps the starting symmetry unless such an order lowers it. All this is at 0 K, for perfectly ordered crystals, without zero-point energy, spin–orbit coupling or a Hubbard U."}, "values": {"volume_Å3_per_atom": 27.39, "density_g_per_cm3": 2.68, "formation_energy_eV_per_atom": -0.494, "band_gap_eV": 2.87, "least_direct_gap_eV": 2.93, "magnetic_order": "none"}, "structure": {"cell": {"a": 16.482, "b": 10.058, "c": 14.796, "beta": 116.72}, "sites": [["Se", "8f", 0.0015, 0.2325, 0.3903], ["Se", "8f", 0.1397, 0.4781, 0.8184], ["Cl", "8f", 0.0008, 0.4945, 0.8731], ["Cl", "8f", 0.0008, 0.0123, 0.375], ["Cl", "8f", 0.1094, 0.2457, 0.0648], ["Cl", "8f", 0.1151, 0.2451, 0.5445], ["Cl", "8f", 0.1271, 0.2566, 0.8092], ["Cl", "8f", 0.1266, 0.2497, 0.313], ["Cl", "8f", 0.2385, 0.4938, 0.7548], ["Cl", "8f", 0.2397, 0.4851, 0.981]], "relaxed_in": "PBE+D3", "starting_structure": "a measured one from the Crystallography Open Database", "before_relaxation": {"space_group": "C2/c", "cell": {"a": 16.548, "b": 9.81, "c": 15.029, "beta": 116.95}, "sites": [["Se", "8f", 0.0031, 0.2327, 0.3896], ["Se", "8f", 0.1404, 0.4714, 0.8175], ["Cl", "8f", 0.0012, 0.486, 0.8734], ["Cl", "8f", 0.0019, 0.0126, 0.3757], ["Cl", "8f", 0.1036, 0.2456, 0.0665], ["Cl", "8f", 0.114, 0.2448, 0.5376], ["Cl", "8f", 0.1299, 0.2492, 0.8092], ["Cl", "8f", 0.1309, 0.2475, 0.3143], ["Cl", "8f", 0.2363, 0.4841, 0.7573], ["Cl", "8f", 0.239, 0.4748, 0.9737]]}}, "measured": ["Measured at an unlisted temperature: a = 16.548 Å, b = 9.810 Å, c = 15.029 Å and β = 116.95° (Zeitschrift für Naturforschung B 36, 1516, 1981; COD 7221331). The relaxed volume is 0.7% larger. In the measured cell, the relaxed fractional coordinates put every atom within 0.15 Å of its measured place."], "notes_on_the_results": {"notes": ["Relaxed SeCl₄: space group C2/c, 40 atoms in the primitive cell, 27.39 Å³ per atom, 2.68 g/cm³", "Neighbours: Se1 and Se2 have 6 Cl (3 at 2.21 to 2.24 and 3 at 2.74 to 2.80 Å) [SeCl₃ trigonal pyramid]. Cl1 and Cl6 have 3 Se at 2.74 to 2.80 Å. Cl2, Cl3, Cl4, Cl5, Cl7 and Cl8 have 1 Se at 2.21 to 2.24 Å.", "The strongest bonds, judged by their lengths, form separate Se₄Cl₁₆ groups, and the shortest contact between those is Cl–Cl at 3.60 Å.", "Formation energy: −0.494 eV per atom, from trigonal Se (space group P3_121) and Cl₂ molecules.", "Magnetism: no moments survive from a start with parallel spins.", "Band gap (PBE+D3): 2.87 eV, indirect, from a point near k = (0.76, 0.05, −0.55) to the zone-boundary point k = (0.5, 0.5, 0). The least direct gap is 2.93 eV, at the zone-boundary point k = (0.5, 0.5, 0). Here k is in the reciprocal axes of the conventional cell."]}, "run_times": {"this_calculation": ["The learned potential PET-MAD, first guess at the structure, which DFT may not use (40 atoms): 12 s on 4 vCPUs (AMD EPYC).", "PBE+D3 single point (40 atoms, 15 k-points, spin-polarised): 16 s on 16 vCPUs (Intel Xeon).", "PBE+D3 relaxation, 2 runs (40 atoms): 18 s (15 k-points, 8 steps) and 22 s (48 k-points, 2 steps) on 16 vCPUs (Intel Xeon).", "PBE+D3 single point with band energies, 3 runs (40 atoms, 15 k-points): from 20 s (bands at 32 k-points) to 45 s (bands at 41 k-points) on 16 vCPUs, summing to 1.7 min.", "s-dftd3, D3 dispersion energies at several volumes (40 atoms): 1 s on 4 vCPUs (AMD EPYC).", "Together these used 42 vCPU-minutes."]}}